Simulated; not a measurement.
{"title": "Sc dissolved in Mo₃Si", "series": ["Guests in Mo₃Si, on the Mo site", "Guests in Mo₃Si, on the Si site", "Sc in silicides, on a metal's site", "Sc in silicides, on a non-metal's site"], "method": "Plane-wave PAW DFT in our DFT code, in a neutral periodic cell of the ideal crystal, of fixed size, at 0 K, with no zero-point energy or spin–orbit coupling. The learned potential PET-MAD-S 1.6 proposed starting structures, and gives none of the values. r²SCAN relaxed them with quicker settings: a 2×2×2 k-mesh, a smearing of 0.2 eV, coarser grids, larger cores for a host's late metals, and plane waves that fade out around 390 eV. r²SCAN's energies are single points at those structures, on a 5×5×5 mesh (interpolated from a coarser one) with that cutoff at 450 eV and a search for lower electronic and magnetic states, and are extrapolated from a smearing of 0.1 eV to none. PBEsol, RPBE and optB86b-vdW gave single points on the coarse mesh, with spin only where r²SCAN has moments and with those structures stretched to each one's own lattice, and take r²SCAN's correction for the mesh. As a second code, VASP repeated r²SCAN's single points on the coarse mesh, at 600 eV and with its own PAW datasets, and takes the same correction. It's left out where its run seems to have lost the guest's moment, or didn't converge.", "definitions": "A solution energy is that of putting one guest atom in the crystal, and is positive where that costs energy. The guest comes from hexagonal close-packed Sc. A removed host atom goes to a reservoir at either of two limits. Each is where the host meets that pure element (body-centred cubic Mo; diamond-cubic Si) or, if that comes first, where the other element's vacancies cost nothing. Each method has its own limits, which are named as in r²SCAN. These are outer bounds, which ignore antisites, the host's other compounds and any that the guest would form. A relaxation volume is by how much the defect would swell a free crystal, from the cell's pressure. The strain energy is roughly what that swelling would take off the solution energy, and hasn't been taken off. A route's highest saddle includes the making of any vacancy, and so is its activation energy in equilibrium, along its easiest direction. Routes and sites that aren't listed aren't compared, and may be lower.", "known_errors": "These solution energies haven't been checked against measurements. In compounds, activation energies were on average 51% off the measured ones, and 9 of 10 were too high. That misses our mark for the values. In tests, a final mesh 1.6 times as dense moved 9 solution energies by 0.03 eV on average (0.9% of their size, and 0.06 eV at most). Cells of twice the size moved 15 solution energies by 0.05 eV on average (1.4% of their size, and 0.19 eV at most). VASP in our DFT code's place moved 9 solution energies by 0.01 eV on average (0.3% of their size, and 0.03 eV at most).", "host": {"name": "Mo₃Si", "structure": "Cr₃Si type (A15)", "space_group": "Pm-3n (223)", "r²SCAN lattice constants, Å": [4.884, 4.884, 4.884], "r²SCAN bulk modulus, GPa": 264, "supercell": "128 sites, at least 13.81 Å from their images", "formation energy, eV per atom": {"r²SCAN": -0.33, "PBEsol": -0.37, "RPBE": -0.31, "optB86b-vdW": -0.31, "r²SCAN in VASP": -0.33}, "r²SCAN mean Bader charges, e": {"Mo": 0.21, "Si": -0.62}, "r²SCAN chemical potentials, in eV from the pure elements'": {"Mo-rich": {"Mo": 0.0, "Si": -1.32}, "Si-rich": {"Mo": -0.44, "Si": 0.0}}}, "sites": {"on the Mo site": {"solution energy, eV": {"against pure Mo": {"r²SCAN": -0.05, "PBEsol": -0.07, "RPBE": 0.07, "optB86b-vdW": -0.16, "r²SCAN in VASP": -0.04}, "Mo-rich": {"r²SCAN": -0.05, "PBEsol": -0.07, "RPBE": 0.07, "optB86b-vdW": -0.16, "r²SCAN in VASP": -0.04}, "Si-rich": {"r²SCAN": -0.49, "PBEsol": -0.56, "RPBE": -0.34, "optB86b-vdW": -0.57, "r²SCAN in VASP": -0.48}}, "agreement": "r²SCAN, PBEsol, RPBE and optB86b-vdW put its value against pure Mo from -0.16 to 0.07 eV, a spread of 460% of r²SCAN's value, and differ on its sign.", "in r²SCAN": {"guest's nearest atoms' distances, Å": {"Mo": [2.46, 2.47, 3.01, 3.01, 3.01, 3.01, 3.01, 3.01, 3.01, 3.01], "Si": [2.74, 2.74, 2.74, 2.74]}, "guest's Bader charge, e": 1.3, "guest's Bader volume, Å³": 9.3, "guest's moment, μB": 0.0, "relaxation volume, Å³": 3.3, "those distances in the perfect crystal, Å": {"Mo": [2.44, 2.44, 2.99, 2.99, 2.99, 2.99, 2.99, 2.99, 2.99, 2.99], "Si": [2.73, 2.73, 2.73, 2.73]}, "guest's distance from the site, Å": 0.0, "largest move of a host atom, Å": 0.02, "strain energy of the fixed cell, eV": 0.0, "atoms around the guest (x y z from it, Å)": "Mo 2.46 0.00 0.00; Mo -2.47 0.00 0.00; Si 1.22 2.45 0.00; Si 1.22 -2.45 0.00; Si -1.23 0.00 -2.45; Si -1.23 0.00 2.45; Mo 1.23 -1.22 -2.46; Mo 1.23 1.22 -2.46; Mo 1.23 -1.22 2.46; Mo 1.23 1.22 2.46; Mo -1.23 -2.46 -1.22; Mo -1.23 -2.46 1.22; Mo -1.23 2.46 -1.22; Mo -1.23 2.46 1.22"}}, "on the Si site": {"solution energy, eV": {"against pure Si": {"r²SCAN": 2.22, "PBEsol": 2.33, "RPBE": 2.14, "optB86b-vdW": 1.98, "r²SCAN in VASP": 2.22}, "Mo-rich": {"r²SCAN": 0.9, "PBEsol": 0.84, "RPBE": 0.91, "optB86b-vdW": 0.76, "r²SCAN in VASP": 0.91}, "Si-rich": {"r²SCAN": 2.22, "PBEsol": 2.33, "RPBE": 2.14, "optB86b-vdW": 1.98, "r²SCAN in VASP": 2.22}}, "agreement": "r²SCAN, PBEsol, RPBE and optB86b-vdW put its value against pure Si from 1.98 to 2.33 eV, a spread of 16% of r²SCAN's value.", "in r²SCAN": {"guest's nearest atoms' distances, Å": {"Mo": [2.8, 2.8, 2.8, 2.8, 2.8, 2.8, 2.8, 2.8, 2.8, 2.8, 2.8, 2.8]}, "guest's Bader charge, e": 1.35, "guest's Bader volume, Å³": 9.3, "guest's moment, μB": 0.0, "relaxation volume, Å³": 8.2, "those distances in the perfect crystal, Å": {"Mo": [2.73, 2.73, 2.73, 2.73, 2.73, 2.73, 2.73, 2.73, 2.73, 2.73, 2.73, 2.73]}, "guest's distance from the site, Å": 0.0, "largest move of a host atom, Å": 0.07, "strain energy of the fixed cell, eV": 0.03, "atoms around the guest (x y z from it, Å)": "Mo 1.23 0.00 -2.51; Mo -1.23 0.00 2.51; Mo -1.23 0.00 -2.51; Mo 1.23 0.00 2.51; Mo -2.51 -1.23 0.00; Mo -2.51 1.23 0.00; Mo 2.51 1.23 0.00; Mo 2.51 -1.23 0.00; Mo 0.00 2.51 -1.23; Mo 0.00 2.51 1.23; Mo 0.00 -2.51 -1.23; Mo 0.00 -2.51 1.23"}}}, "compared": {"Mo-rich": {"lowest of these sites": {"r²SCAN": "Mo site", "PBEsol": "Mo site", "RPBE": "Mo site", "optB86b-vdW": "Mo site", "r²SCAN in VASP": "Mo site"}, "each route's highest saddle over the guest on its lowest site, eV": {"by Mo vacancies": {"r²SCAN": 5.35, "PBEsol": 5.4, "RPBE": 4.85, "optB86b-vdW": 5.08, "r²SCAN in VASP": 5.34}}}, "Si-rich": {"lowest of these sites": {"r²SCAN": "Mo site", "PBEsol": "Mo site", "RPBE": "Mo site", "optB86b-vdW": "Mo site", "r²SCAN in VASP": "Mo site"}, "each route's highest saddle over the guest on its lowest site, eV": {"by Mo vacancies": {"r²SCAN": 4.91, "PBEsol": 4.9, "RPBE": 4.44, "optB86b-vdW": 4.67, "r²SCAN in VASP": 4.9}}}}, "run_times": ["r²SCAN relaxation of the perfect supercell, in our DFT code (128 atoms): 153 s on 16 vCPUs (Intel Xeon).", "r²SCAN single points at the full cutoff, on the fine mesh with a search for lower electronic states, and on the coarse mesh, in our DFT code, 3 runs (128 atoms): 41 to 47 s each on one H100.", "single points in PBEsol, RPBE, optB86b-vdW, in our DFT code, 3 runs (128 atoms): 12 to 13 s each on one H100.", "relaxations of a reference crystal or molecule in each functional, in our DFT code, 8 runs (1 to 8 atoms): 5 to 21 s each on 8 vCPUs (AMD EPYC).", "a search for single sites' forms with the learned potential PET-MAD-S 1.6, which only proposes structures, 2 runs (128 atoms): 59 to 100 s each on 4 vCPUs (AMD EPYC, Intel Xeon).", "r²SCAN relaxations of one site, in our DFT code, 2 runs (128 atoms): 165 to 177 s each on 8 vCPUs (AMD EPYC 9755)."]}